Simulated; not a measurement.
{"formula": "Fe4OF6", "space_group": "C2/c", "property": "refractive index and optical absorption", "method": {"name": "r²SCAN+U by independent particles, moved to HSE06's gap, without excitons, local fields, phonons or spin–orbit coupling", "program": "dft", "known_error": "We have no test on magnets, and in our tests on 54 other crystals with direct gaps over 1.2 eV, it missed the refractive index measured below the gap by 3% on average."}, "notes": ["In a magnet one shift for all transitions is crude, and those within an ion's own shell, which colour many such crystals, are missing.", "The onsets share the error of HSE06's gap. In our tests on 44 magnetic insulators of 3d metals, HSE06 missed the measured gap, mostly an edge of absorption, by 0.7 eV on average, and was usually too wide.", "The remaining notes are on the crystal's structure and ground state.", "In our tests on five chlorides and bromides, the gap in r²SCAN with a U was up to 1.5 eV too narrow. We have tested no fluoride, whose gap may be several eV too narrow.", "r²SCAN+U can choose the wrong magnetic order, or give one to a crystal that really has none."], "caution": "The crystal's structure or ground state is in some doubt; see the notes after the results.", "values": {"refractive_index_at_long_wavelengths": 1.66, "electronic_permittivity": 2.74, "refractive_index_at_589_nm": 1.68, "refractive_index_at_589_nm_by_polarisation": {"at 40° from c": 1.67, "along b": 1.67, "at 42° from a": 1.69}, "birefringence_at_long_wavelengths": 0.017, "birefringence_at_589_nm": 0.018, "abbe_number": 40, "onset_of_direct_absorption_at_1_per_μm_eV": 4.03, "onset_above_band_gap_eV": 0.94, "onset_of_direct_absorption_at_10_per_μm_eV": 5.44, "direct_absorption_at_589_nm_per_μm": 0, "efficiency_of_an_ideal_solar_cell_0.5_μm_thick_by_direct_absorption_percent": 0.2}, "structure": {"cell": {"a": 9.873, "b": 10.068, "c": 5.113, "beta": 88.44}, "sites": [["Fe", "8f", 0.1138, 0.1407, 0.0307], ["Fe", "8f", 0.1283, 0.3819, 0.4437], ["O", "4e", 0, 0.255, 0.25], ["F", "4e", 0, 0.5441, 0.25], ["F", "4e", 0, 0.9651, 0.25], ["F", "8f", 0.2104, 0.2705, 0.7465], ["F", "8f", 0.2379, 0.4681, 0.1289]], "relaxed_in": "r²SCAN+U (U = 2.5 eV on Fe)", "starting_structure": "a calculated one from the Materials Project"}, "ground_state": {"method": "r²SCAN+U", "program": "dft", "energy_above_hull_meV_per_atom": 36, "magnetic_order": "antiferromagnetic"}, "notes_on_the_results": {"notes": ["Every transition is moved up by 0.69 eV, which makes the least direct gap 3.10 eV, as in HSE06. That is also its band gap, to within 0.02 eV.", "The transition across r²SCAN+U's least direct gap, at Γ, is forbidden or nearly so: its Kane energy 2|p|²/m is under 0.01 eV. No transition at that point up to 3.0 eV higher has a mean Kane energy of 1 eV.", "Direct absorption that is under 1 per μm, but can still matter in a thick piece, begins at the least direct gap of 3.10 eV.", "Some polarisation reaches 1 per μm at 4.00 eV, and at 4.20 eV all of them do, a spread of 0.21 eV. The first polarisation lies nearly perpendicular to the ab plane and the last at 24° from a, 61° apart. In between, the strongest absorption falls back to 1.2 per μm, at 4.12 eV.", "Up to 10 eV, the mean ε₂, smoothed by 0.1 eV, has peaks of 1.1 at 6.0 eV and 2.2 at 9.1 eV.", "Sunlight (AM1.5G) offers 1.4 mA/cm² above the band gap of 3.09 eV, of which a film 500 nm thick on a mirror, with no reflection at its front, absorbs 0.1. With only the radiative loss of a perfect absorber with that gap, a film's efficiency would be 0.2%.", "The remaining notes are on the crystal's structure and ground state.", "The lowest calculated mixture of competing phases rests on the fitted energy of Fe, with which that metal's compounds are usually off by 0.1 eV for each of its atoms, and seldom by over 0.3. Alloys and other metal-rich compounds of Fe are left out in r²SCAN+U, and one of them might lower the mixture."]}, "run_times": {"this_property": ["HSE06 single point with band energies (22 atoms, 36 k-points, bands at 6 k-points, spin-polarised): 2.1 min on 16 vCPUs (AMD EPYC).", "r²SCAN+U single point with independent-particle optics (22 atoms, 144 k-points, 72-point k-mesh for the optics, 211 bands, k·p interpolation between the k-points, spin-polarised): 2.3 min on 16 vCPUs (AMD EPYC).", "r²SCAN+U single point with independent-particle optics (22 atoms, 144 k-points, 1 k-point for the optics, 70 empty bands, spin-polarised): 2.6 min on 16 vCPUs (AMD EPYC).", "Together these used 1.9 vCPU-hours."]}}